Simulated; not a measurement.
{"formula": "LaMgON", "space_group": "Pca2_1", "property": "band gap under pressure", "method": {"name": "r²SCAN, from cells of slightly less and more volume with the shape and atoms relaxed, at 0 K", "program": "dft", "known_error": "In our tests of r²SCAN on nine mostly stiff crystals without moments, the gap's dE/d ln V was on average 1.0 eV from the measured one and its dE/dP 7 meV per GPa, though a soft crystal's error per GPa can be many times that."}, "notes": ["The remaining notes are on the crystal's structure and ground state.", "The gap in r²SCAN is typically 20 to 30% too narrow, by our tests."], "values": {"gap_slope_with_pressure_meV_per_GPa": -24.1, "gap_slope_with_log_volume_eV": 2.28, "least_direct_gap_slope_with_log_volume_eV": 2.44, "hydrostatic_bulk_modulus_GPa": 94.3}, "structure": {"cell": {"a": 5.748, "b": 8.114, "c": 5.39}, "sites": [["La", "4a", 0.0286, 0.1527, 0], ["Mg", "4a", 0.0659, 0.6023, 0.0156], ["O", "4a", 0.1163, 0.5799, 0.3775], ["N", "4a", 0.0457, 0.1484, 0.473]], "relaxed_in": "r²SCAN", "starting_structure": "a calculated one from the Open Quantum Materials Database"}, "ground_state": {"method": "r²SCAN", "program": "dft", "energy_above_hull_meV_per_atom": 87, "band_gap_eV": 1.83, "magnetic_order": "none"}, "notes_on_the_results": {"notes": ["With 2% less and more volume (steps of 0.02 in ln V), and the shape and atoms relaxed, the pressure changes by +1.96 and −1.81 GPa, which is a bulk modulus of 94.3 GPa. Each 1% of volume changes a by 0.68%, b by 0.07% and c by 0.24%.", "The r²SCAN gap changes by −43 meV when squeezed and by +48 meV when stretched, so dE/d ln V is 2.28 eV and dE/dP is −24.1 meV per GPa.", "The least direct gap changes by −47 meV when squeezed and by +51 meV when stretched, so its dE/d ln V is 2.44 eV and its dE/dP is −25.9 meV per GPa."]}, "run_times": {"this_property": ["r²SCAN relaxation in a fixed cell, 6 runs (16 atoms, 150 k-points): from 16 s (3 steps) to 29 s (5 steps) on 16 vCPUs (AMD EPYC), summing to 2.2 min.", "r²SCAN single point with band energies (16 atoms, 36 k-points, bands at 61 k-points): 12 s on 16 vCPUs (AMD EPYC).", "r²SCAN single point with band energies, 2 runs (16 atoms, 36 k-points, bands at 45 k-points): 29 s each on 4 vCPUs (AMD EPYC).", "Together these used 43 vCPU-minutes."]}}